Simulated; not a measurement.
{"formula": "PtCu5Ga2", "space_group": "Pbam", "property": "orbital make-up of the electronic states", "method": {"name": "r²SCAN, with Löwdin's projections of the states", "program": "our DFT code", "known_error": "In our tests on 61 crystals, our DFT code and VASP agreed within 0.05 eV on a centre and 1 point on a share nine times in ten, but another choice of orbitals often changes a share by 10 to 60% of itself, and typically moves a centre by 0.1 eV, or by 0.3 for an early metal's d and 0.7 for a metal's p."}, "notes": ["Our DFT code projects the states on free atoms' orbitals, made orthogonal by Löwdin's method, and our own script averages over energy, so counts and shares are approximate.", "A shell's centre is the mean energy of the middle 80% of its filled states, over all its element's atoms, and its marks are the means around their 10% and 90% points. Its count includes its share of the bonds, so a formally empty shell has one too.", "Energies are from the Fermi level, and states are counted down to −12 eV, or −17 for Ga 4s and Ga 4p. A shell may have gaps between its marks, so its centre is a mean and needn't be a level. Weight in a distant band can pull a mark far out, and the centre too.", "Densities of states are of both spins, and are converged to about 5%, except beside narrow peaks and in dips. Those at the Fermi level are averaged over about 0.1 eV, so beside a steep edge they take in its tail.", "The rest of the states lies in shells that aren't named, such as most elements' outer s, or in no orbital, as between the atoms. Most metals' empty p shells aren't projected on, so their neighbours' counts and shares take in part of that weight.", "These states are calculated without spin–orbit coupling, which would split Pt 5d."], "values": {"filled_shells": {"Pt 5d": {"electrons_per_atom": 9.1, "centre_eV": -3.95, "lower_mark_eV": -6.0, "upper_mark_eV": -1.8}, "Cu 3d": {"electrons_per_atom": 9.7, "centre_eV": -3.34, "lower_mark_eV": -4.8, "upper_mark_eV": -2.2}, "Ga 4s": {"electrons_per_atom": 1.3, "centre_eV": -7.32, "lower_mark_eV": -10.1, "upper_mark_eV": -1.7}, "Ga 4p": {"electrons_per_atom": 2.6, "centre_eV": -4.4, "lower_mark_eV": -7.9, "upper_mark_eV": -0.6}}, "states_at_the_fermi_level_per_eV_per_atom": 0.31, "mean_states_per_eV_per_atom_in_ranges_from_the_fermi_level": {"−1.5 to 0 eV": 0.3, "−0.3 to 0 eV": 0.3, "0 to 0.3 eV": 0.3, "0 to 1.5 eV": 0.28}, "shares_at_the_fermi_level_percent": {"Ga 4p": 39, "Cu 3d": 22, "Pt 5d": 13, "Ga 4s": 5, "the rest": 21}, "states_at_the_fermi_level_per_eV_per_atom_of_its_element": {"Pt 5d": 0.31, "Cu 3d": 0.11, "Ga 4s": 0.064, "Ga 4p": 0.48}}, "structure": {"cell": {"a": 5.234, "b": 10.536, "c": 3.679}, "sites": [["Pt", "2a", 0, 0, 0], ["Cu", "2c", 0, 0.5, 0], ["Cu", "4g", 0.0085, 0.2549, 0], ["Cu", "4h", 0.2374, 0.6326, 0.5], ["Ga", "4h", 0.2443, 0.8758, 0.5]], "relaxed_in": "r²SCAN", "starting_structure": "a calculated one from the Alexandria database"}, "ground_state": {"method": "r²SCAN", "program": "our DFT code", "energy_above_hull_meV_per_atom": 24, "magnetic_order": "none"}, "notes_on_the_results": {"notes": ["Within 1.5 eV of the Fermi level the density of states, per eV and atom and averaged over about 0.1 eV, is highest (0.40) at −0.60 eV. Within 1.5 eV of the Fermi level it is lowest (0.22) at −1.20 eV."]}, "run_times": {"this_property": ["Our DFT code, r²SCAN single point with density of states (16 atoms, 280 k-points, 1,638-point k-mesh for the density of states): 98 s on 16 vCPUs (Intel Xeon)."]}}